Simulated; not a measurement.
{"formula": "LaSi2", "space_group": "I4_1/amd", "property": "relaxed structure and ground state", "method": {"name": "vdW-DF-cx", "program": "VASP 6.6.1", "in_general": "The crystal is relaxed with density functional theory in VASP, a plane-wave PAW code, using vdW-DF-cx, a nonlocal van der Waals functional, with spin. DFT starts from a learned potential's guess (PET-MAD or PET-OMat) where that lies near the starting structure, and from the starting structure too where the guess goes far. A few collinear magnetic orders are tried wherever a moment survives, and the relaxation keeps the starting symmetry unless such an order lowers it. All this is at 0 K, for perfectly ordered crystals, without zero-point energy, spin–orbit coupling or a Hubbard U. VASP gives the energies, forces and stresses, and our own optimiser moves the atoms and the cell, with the stress corrected for the finite cutoff."}, "values": {"volume_Å3_per_atom": 21.25, "density_g_per_cm3": 5.08, "formation_energy_eV_per_atom": -0.716, "band_gap_eV": 0.0, "magnetic_order": "none"}, "structure": {"origin_choice": 2, "cell": {"a": 4.293, "c": 13.835}, "sites": [["La", "4a", 0, 0.75, 0.125], ["Si", "8e", 0, 0.25, 0.2901]], "relaxed_in": "vdW-DF-cx", "starting_structure": "a calculated one from the Materials Project", "before_relaxation": {"space_group": "I4_1/amd", "origin_choice": 2, "cell": {"a": 4.388, "c": 13.61}, "sites": [["La", "4a", 0, 0.75, 0.125], ["Si", "8e", 0, 0.25, 0.2892]]}}, "notes_on_the_results": {"notes": ["Relaxed LaSi₂: space group I4_1/amd, 6 atoms in the primitive cell, 21.25 Å³ per atom, 5.08 g/cm³", "Neighbours: La has 12 Si (4 at 3.13 and 8 at 3.25 Å). Si has 3 Si (1 at 2.35 and 2 at 2.42 Å) and 6 La (2 at 3.13 and 4 at 3.25 Å).", "Formation energy: −0.716 eV per atom, from double hcp La (space group P6_3/mmc) and Si (space group Fd-3m).", "Magnetism: no moments. No lower state came from starting with parallel spins.", "Band gap (vdW-DF-cx): none, so it is a metal. The density of states at the Fermi level, averaged over about 0.1 eV, is 0.56 per eV per atom."]}, "run_times": {"this_calculation": ["VASP, vdW-DF-cx single point, 4 runs (6 atoms): from 17 s (243 k-points, light settings) to 42 s (400 k-points) on 16 vCPUs, summing to 2.0 min.", "The learned potential PET-OMat, finite-difference Hessian to precondition DFT's relaxation, 2 runs (6 atoms): 8 to 9 s each on 4 vCPUs (AMD EPYC).", "VASP, vdW-DF-cx relaxation, 2 runs (6 atoms, 4 steps): 75 s (147 k-points) and 1.9 min (400 k-points) on 16 vCPUs (AMD EPYC).", "VASP, vdW-DF-cx single point with band energies (6 atoms, 400 k-points, bands at 99 k-points): 66 s on 16 vCPUs (Intel Xeon).", "Together these used 1.7 vCPU-hours."]}}